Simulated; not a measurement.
{"property": "capture of carriers at a defect's level", "host": "monoclinic ZrO₂", "formula": "ZrO2", "space_group": "P2_1/c", "defect": "Rh on a site of Zr", "symbol": "Rh_Zr", "level": "(-4/-5)", "method": "Every value is calculated by DFT, and not measured, in our plane-wave PAW DFT code. Each is under its method's name: the screened hybrid HSE06; DD-r²SCAN, which is r²SCAN with a share of 1/ε∞ = 0.206 of unscreened exact exchange; the middle-range hybrid HISS; or plain r²SCAN, whose gap is too narrow. The cell has 144 sites, on r²SCAN's lattice, with one mean-value k-point and smooth cutoffs centred on 510 eV (HSE06 and HISS) and 540 eV (DD-r²SCAN and r²SCAN). Each charge's start came from a search of many sites, shapes and spins in r²SCAN and HSE06. HSE06 relaxed those starts. To find two states that a downhill path joins, one charge's structure is then given the other charge and relaxed. Each method relaxed both states at those spins, and followed each along the line through the minima, with closed shells kept unpolarised. Lower electronic states were searched for at both minima's structures, and not at the other points. The points take a looser SCF tolerance than the default, which moved a test's energy by under 0.2 meV. Where the carrier leaves its orbital on the defect, the difference of the two curves is extended as a straight line. Levels have Kumagai and Oba's correction (Phys. Rev. B 89, 195205), and count from that method's own band edges. The ions beyond the cell are added, as a second vibration that a point charge displaces, to the relaxation energies, Huang–Rhys factors, light, barriers and cross-sections. Cross-sections follow Alkauskas, Yan and Van de Walle (Phys. Rev. B 90, 075202), on each method's anharmonic curves. All take HSE06's electron–phonon coupling with the bands within 26 meV of the edge, uncorrected for the cell's charge, and a point charge's Sommerfeld factor at HSE06's harmonic mean mass. That analysis is by our own code. There is no spin–orbit coupling, dispersion term, vibrational entropy or narrowing of the gap by vibrations.", "lab_check": {"result": "This kind missed most of the marks that were set before it was compared with measurements. Only its levels passed. The figures are HSE06's, mostly for Si, Ge and GaN, and no gate oxide or silicon nitride was checked.", "levels": "Passed in HSE06 and DD-r²SCAN, and missed in the other two. 55 of 57 were found, and missed by 0.13 eV on average (10% of the gap), and by up to 0.67. DD-r²SCAN's missed by 0.13, HISS's by 0.18 and r²SCAN's by 0.28. Differences within a host missed by 0.14 eV, which is 90% of their mean size, though those over 0.2 eV had the right sign in 93% of pairs. The only three in oxides (Ga₂O₃ and ZnO) were all about 0.4 eV too shallow (34 to 71% of their depth). HSE06's gaps of GaN and AlN are 8% too narrow, and the other hybrids' 5 to 16% too wide. Oxides' gaps may be further off.", "relaxation_energies": "Missed. 20 were too large by 0.17 eV on average (53% of the measured mean), as an offset and not a factor, and the other hybrids' were larger still. In GaN about 0.07 eV of that comes from how the measured ones are defined. Changes within a host were good to 28%, and those over 0.1 eV had the right sign in 96% of pairs. Ten phonon energies were 37% too low, largely as they leave out the ions beyond the cell.", "light": "Missed. All 16 energies were too low, by 0.45 eV on average (17%; DD-r²SCAN's missed by 12% and HISS's by 11%) and by up to 1.3 in ZnO, though changes over 0.2 eV within a host all had the right sign. Ten widths in GaN were within 11% on average, but their order was unreliable.", "cross_sections": "Missed badly. 30 of 44 got a value. The 16 that release under three times their relaxation energy were off by a median factor of 10, and by up to 10⁵. The other 14 were off by a median factor of about 6,000, and by up to 10¹⁰ or more, nearly all too low, as were all 7 at attractive centres.", "barriers": "Missed. The cross-sections' own had a value for only 11, which missed by 0.02 eV on average, or as much as their size. Of the 16 classical barriers on the curves, 8 were under 0.1 eV, and the rest were 0.12 to 2.3 eV. So a high barrier or a small cross-section here doesn't show that the real capture is slow."}, "known_error": "A random sample, of 69 levels of 25 defects, was repeated in HSE06 in a cell about twice as large, at one k-point. In gaps over 2 eV the levels moved by 0.3% of the gap on average, the relaxation energies by 1.5% of their mean and the barriers by 5% of theirs. In narrower gaps those were 1.3%, 7% and 27%, the last mostly in a few cases. Cross-sections typically moved under twofold, but at worst by over 10⁵ (in Ge). By the later, fuller set of those repeats, about one in nine distances between the minima, and one in seven Huang–Rhys factors, moved by 10% or more. Searching 26 crossings in all coordinates changed their barriers by about 20% of their mean, and lowered 5 by over 0.1 eV. In a small cell, VASP's HSE06 repeated 172 sums of the two relaxation energies to 0.3% of their mean in the wider gaps, and to 0.5% in the narrower. In one more it ended in another electronic state, and was 55% higher. A barrier that rests on an extended curve is rough. Searching 47 defects again, with three times the random moves, found a state that was over 0.1 eV lower at 5 of their 154 stable charges (3%), all in oxides.", "definitions": "Q is the mass-weighted distance along the straight line from the higher charge's minimum (x = 0) to the lower's (x = 1). A charge's relaxation energy is its energy at the other's structure above its own minimum. Its phonon energy is from the cell's curvature along Q about that minimum, and its Huang–Rhys factor counts the phonons in its relaxation. A barrier on the curves is the least classical energy at which the two states meet, with the carrier at its band's edge. Tunnelling or a crossing off the line can make a real activation energy far lower, and a repulsive centre's field adds to it. Marcus's is (released − λ)²/4λ, for the mean relaxation energy λ, where the two are within twofold. A capture is inverted if it releases more than the final charge's relaxation energy. Light's energies are vertical ones, between the level and that band's edge. They're given where they lie in the gap and both charges keep the carrier on the defect, and don't show that it glows. A width is at half height, for a Gaussian. It takes one vibration along the line for all those in the cell, and so is narrower than they would give wherever soft and stiff ones both take part. A cross-section is for direct capture by many phonons alone, into one final structure, and is the coefficient over √(3kT/m), with the density-of-states mass. It leaves out capture through excited or hydrogen-like states, other vibrations, Auger capture and light, so a real one can be far larger. The carrier is taken to be in its band, though many oxides trap holes by themselves. A host's atom between the sites, with an empty site beside it, has sometimes just swung aside by about 1 Å, with its bonds whole. A small v is a vacancy.", "notes_with_values_in_HSE06_unless_they_name_another_method": ["In this host HSE06 traps a hole with no defect, about 0.18 eV from its band's edge. So a defect binds one only by as much as its level is deeper than that.", "Some of these results are doubtful; see the notes after them."], "band_gap_eV": {"HSE06": 5.29, "DD-r²SCAN": 6.01, "HISS": 6.14, "r²SCAN": 4.15}, "level_above_valence_band_eV": {"HSE06": 4.45, "DD-r²SCAN": 4.98, "HISS": 5.33, "r²SCAN": 3.68}, "distance_between_the_minima_u½Å": {"HSE06": 7.23, "DD-r²SCAN": 7.27, "HISS": 7.51, "r²SCAN": 7.05}, "longest_move_of_an_atom_Å": {"HSE06": 0.69, "DD-r²SCAN": 0.69, "HISS": 0.71, "r²SCAN": 0.67}, "part_of_each_relaxation_energy_from_ions_beyond_the_cell_eV": 0.27, "states": [{"charge": -4, "net_spin_μB": 1, "structure_in_HSE06": "One O lies between the sites, with 3 Zr at 2.00 to 2.45 Å and 3 O at 2.44 to 2.55 Å. One O lies between the sites, with 1 Rh at 2.13 Å, 3 Zr at 2.14 to 2.27 Å and 4 O at 2.51 to 2.72 Å. One Rh lies 0.96 Å from a 7-fold site of Zr, with 4 O at 2.13 to 2.64 Å and 1 Zr at 2.64 Å. A 3-fold site of O is empty, 1.19 Å from the O, 1.39 Å from the O and 2.52 Å from the Rh. A 3-fold site of O is empty, 3.96 Å from the O, 1.80 Å from the O and 1.18 Å from the Rh. The two empty sites are 2.80 Å apart.", "relaxation_energy_eV": {"HSE06": 1.01, "DD-r²SCAN": 1.09, "HISS": 1.12, "r²SCAN": 1.03}, "phonon_energy_meV": {"HSE06": 15, "DD-r²SCAN": 15, "HISS": 16, "r²SCAN": 15}, "Huang_Rhys_factor": {"HSE06": 53.0, "DD-r²SCAN": 57.0, "HISS": 58.0, "r²SCAN": 54.0}}, {"charge": -5, "net_spin_μB": 0, "structure_in_HSE06": "One O lies between the sites, with 3 Zr at 2.02 to 2.44 Å and 4 O at 2.44 to 2.61 Å. One O lies between the sites, with 1 Rh at 1.99 Å, 3 Zr at 2.16 to 2.25 Å and 4 O at 2.44 to 2.77 Å. One Rh lies between the sites, with 3 O at 1.99 to 2.45 Å and 3 Zr at 2.54 to 2.80 Å. A 7-fold site of Zr is empty, 2.94 Å from the O, 2.45 Å from the O and 1.23 Å from the Rh. A 3-fold site of O is empty, 1.19 Å from the O, 1.37 Å from the O and 2.38 Å from the Rh. A 3-fold site of O is empty, 3.96 Å from the O, 1.93 Å from the O and 1.10 Å from the Rh.", "relaxation_energy_eV": {"HSE06": 1.75, "DD-r²SCAN": 1.82, "HISS": 1.93, "r²SCAN": 1.51}, "phonon_energy_meV": {"HSE06": 20, "DD-r²SCAN": 20, "HISS": 20, "r²SCAN": 19}, "Huang_Rhys_factor": {"HSE06": 78.0, "DD-r²SCAN": 81.0, "HISS": 86.0, "r²SCAN": 68.0}}], "electron_capture": {"reaction": "Rh_Zr(-4) + e⁻ → Rh_Zr(-5)", "centre": "repulsive", "energy_released_eV": {"HSE06": 0.84, "DD-r²SCAN": 1.03, "HISS": 0.81, "r²SCAN": 0.47}, "barrier_on_the_curves_eV": {"HSE06": 0.13, "DD-r²SCAN": 0.1, "HISS": 0.17, "r²SCAN": 0.21}, "Marcus's_barrier_eV": {"HSE06": 0.05, "DD-r²SCAN": 0.03, "HISS": 0.08, "r²SCAN": 0.13}, "absorbed_light_that_frees_the_carrier_eV": {"HSE06": 1.86, "DD-r²SCAN": 2.12, "HISS": 1.92, "r²SCAN": 1.5}, "doubts_on_the_cross_section": "A point charge overstates the repulsion of so heavy or weakly screened a carrier.", "direct_multiphonon_cross_section_at_300_K_cm²": {"HSE06": 4.6e-24, "DD-r²SCAN": 1.5e-23, "HISS": "under 1e-24", "r²SCAN": "under 1e-24"}, "in_HSE06": {"coupling_eV_per_u½Å": 0.0034, "coupling_taken_at": "Rh_Zr(-5)", "Sommerfeld_factor_at_300_K": 4.2e-07, "coefficient_at_300_K_cm³_per_s": 3.1e-17, "cross_section_cm²": {"150 K": "under 1e-24", "450 K": 1.2e-22}, "its_activation_energy_near_300_K_eV": 0.23}}, "hole_capture": {"reaction": "Rh_Zr(-5) + h⁺ → Rh_Zr(-4)", "centre": "attractive", "energy_released_eV": {"HSE06": 4.45, "DD-r²SCAN": 4.98, "HISS": 5.33, "r²SCAN": 3.68}, "barrier_rests_on_an_extended_curve_in": "HSE06, DD-r²SCAN, HISS and r²SCAN", "barrier_on_the_curves_eV": {"HSE06": "over 2.5", "DD-r²SCAN": "over 2.5", "HISS": "over 2.5", "r²SCAN": 2.11}, "Marcus's_barrier_eV": {"HSE06": 1.7, "DD-r²SCAN": 2.14, "HISS": 2.38, "r²SCAN": 1.15}, "emitted_light_eV": {"HSE06": 3.43, "DD-r²SCAN": 3.89, "HISS": 4.21, "r²SCAN": 2.66}, "its_width_at_0_K_eV": {"HSE06": 0.39, "DD-r²SCAN": 0.39, "HISS": 0.4}, "doubts_on_the_cross_section": "In HSE06 the capture releases over three times its relaxation energy, where one vibration gives far too little, and other routes usually take over. An attractive centre often captures much faster through its hydrogen-like states.", "direct_multiphonon_cross_section_at_300_K_cm²": {"HSE06": "under 1e-24", "DD-r²SCAN": "under 1e-24", "HISS": "under 1e-24", "r²SCAN": "under 1e-24"}, "in_HSE06": {"coupling_eV_per_u½Å": 0.0063, "coupling_taken_at": "Rh_Zr(-5)", "Sommerfeld_factor_at_300_K": 65.0}}, "agreement_between_methods": {"the_level_lies": {"in the gap's upper half": "HSE06, DD-r²SCAN, HISS and r²SCAN"}, "the_lower_barrier_on_the_curves_is": {"the electron's": "HSE06, DD-r²SCAN, HISS and r²SCAN"}, "the_electron's_capture_is": {"not inverted": "HSE06, DD-r²SCAN, HISS and r²SCAN"}, "the_hole's_capture_is": {"inverted": "HSE06, DD-r²SCAN, HISS and r²SCAN"}, "range_of_λ_among_the_hybrids_as_percent_of_its_mean": 10}, "atoms_in_HSE06": {"orbital_that_takes_the_carrier": "By Löwdin's projections at x = 0.5 and one k-point, which can make like atoms differ, it has 79% on Rh1 (mostly d), and 1% on the half of the atoms that is furthest from the defect.", "bonds_and_near_distances_that_change_most_Å_from_-4_to_-5": ["O4–Rh1 2.217 → 2.828", "Zr6–Rh1 3.302 → 2.703", "O9–Rh1 2.917 → 2.454", "Zr2–Rh1 2.941 → 2.803", "O2–Rh1 2.127 → 1.992", "Zr4–Rh1 2.641 → 2.544"], "columns": "atom | place at x = 0, in Å from the defect's middle | move to x = 1, in Å | moments at x = 0 and 1, in μB | Bader charges likewise", "nearest_atoms": ["Rh1 | 0.31 0.35 1.51 | 0.27 -0.58 -0.24 | 0.92 0.00 | 0.19 -0.20", "O1 | 0.51 0.69 -2.00 | 0.01 0.03 0.01 | 0.00 0.00 | -1.30 -1.31", "O2 | -0.47 -0.71 -0.15 | -0.11 0.01 -0.12 | 0.05 0.00 | -1.28 -1.27", "Zr1 | -1.26 1.10 -1.16 | -0.02 0.06 -0.01 | 0.00 0.00 | 2.69 2.69", "Zr2 | -1.89 -1.57 1.19 | 0.01 0.01 0.02 | -0.05 0.00 | 2.61 2.54", "Zr3 | 1.15 -1.22 -1.67 | -0.03 0.01 0.01 | 0.00 0.00 | 2.71 2.69", "O3 | 2.01 -0.24 2.70 | 0.03 0.05 0.06 | 0.04 0.00 | -1.32 -1.31", "O4 | -1.06 1.88 0.69 | 0.03 0.11 -0.08 | 0.04 0.00 | -1.29 -1.28", "Zr4 | 0.38 -1.23 3.63 | -0.02 0.00 -0.03 | -0.04 0.00 | 2.55 2.49", "O5 | -1.30 -2.27 3.13 | -0.03 -0.02 0.04 | -0.01 0.00 | -1.36 -1.36", "O6 | 0.59 -0.89 -3.86 | -0.01 0.01 0.02 | 0.00 0.00 | -1.32 -1.32", "Zr5 | 1.56 0.86 -4.21 | -0.01 0.01 0.02 | 0.00 0.00 | 2.71 2.71", "O7 | -2.92 -0.17 -0.08 | -0.04 0.01 0.02 | 0.00 0.00 | -1.38 -1.37", "O8 | -0.59 2.99 -1.90 | 0.02 0.02 -0.04 | 0.00 0.00 | -1.35 -1.34", "O9 | 2.55 -0.33 -0.23 | -0.02 0.05 0.01 | 0.00 0.00 | -1.36 -1.35", "Zr6 | 2.95 -1.64 1.31 | -0.05 0.01 0.04 | 0.00 0.00 | 2.71 2.61"]}, "curves_in_HSE06": {"columns": "x | Q in u½Å | the cell's energy in eV above its own minimum, of Rh_Zr(-4) | of Rh_Zr(-5). Brackets mark a point that the curve leaves out, as one charge's electrons are changing their state there or before it, and a dash one that wasn't obtained.", "points": ["-1.02 | -7.40 | 2.628 | –", "-0.80 | -5.77 | 1.434 | –", "-0.57 | -4.12 | 0.643 | (2.653)", "-0.35 | -2.52 | 0.209 | (2.190)", "0.00 | 0.00 | 0.000 | 1.476", "0.17 | 1.20 | 0.034 | 1.121", "0.33 | 2.41 | 0.123 | 0.781", "0.50 | 3.61 | 0.255 | 0.476", "0.67 | 4.82 | 0.408 | 0.228", "0.83 | 6.02 | 0.552 | 0.062", "1.00 | 7.23 | 0.743 | 0.000", "1.26 | 9.08 | 1.246 | 0.176", "1.47 | 10.59 | 1.893 | 0.626", "1.68 | 12.12 | (2.834) | 1.409", "1.90 | 13.74 | – | 2.581"]}, "repeats": {"HSE06_in_72_sites_at_one_k_point": {"level_above_valence_band_eV": 4.37, "distance_u½Å": 6.78, "relaxation_energies_eV": [1.03, 1.73], "barriers_eV": {"electron": 0.1, "hole": "not found, as too few points count"}, "sum_of_that_cell's_own_two_relaxation_energies_at_those_structures_eV": {"HSE06 in our DFT code": 2.091, "HSE06 in VASP 6.6.1, at 600 eV": 2.084, "the RPA on HSE06's orbitals, in our DFT code, for which one k-point is rough, above all in a narrow gap": 1.995}}, "HSE06_in_288_sites_at_one_k_point": {"level_above_valence_band_eV": 4.44, "distance_u½Å": 7.22, "relaxation_energies_eV": [1.02, 1.73], "barriers_eV": {"electron": 0.12, "hole": "over 2.5"}, "cross_sections_at_300_K_cm²": {"electron": 7.8e-24, "hole": "under 1e-24"}}}, "host_crystal": {"primitive_cell_Å": ["5.1534 0.0000 -0.0098", "0.0000 5.2249 0.0000", "-0.8617 0.0000 5.2606"], "supercell_matrix": [[-1, -2, -1], [1, -2, 1], [-2, 1, 1]], "nearest_image_Å": 12.5, "means_over_directions_in_r²SCAN": {"optical_permittivity": 4.86, "static_permittivity": 20.1, "mean_longitudinal_optical_phonon_meV": 87}, "masses_of_one_band_and_valley_in_HSE06": {"electron": {"density_of_states": 3.1, "harmonic_mean": 1.4}, "hole": {"density_of_states": 3.3, "harmonic_mean": 2.6}}}, "notes_on_the_results": {"notes_with_values_in_HSE06_unless_they_name_another_method": ["This Rh_Zr(-4) lies 0.11 eV above the lowest that was found at that charge, and so is metastable. The level between the two charges' lowest states is at 4.55 eV from the valence band's edge.", "Rh_Zr(-4) is never the lowest charge (a negative U), by at least 0.51 eV: -3 and -5 are equal at 5.06 eV from the valence band's edge.", "In Rh_Zr(-5), Rh has left its site.", "At the other charge's structure Rh_Zr(-5) has a lower electronic state than the one whose values are given: by 0.11 eV in DD-r²SCAN (net spin 2 μB), 0.22 eV in HISS (net spin 2 μB) and 0.07 eV in r²SCAN (net spin 0 μB).", "In HSE06, DD-r²SCAN, HISS and r²SCAN an atom moves by over 0.6 Å, so one straight vibration describes the change only roughly.", "In r²SCAN the carrier changes its orbital on the defect between the minima. The curves keep to one orbital, so barriers beyond that change are less sure."]}, "run_times": ["HSE06 relaxation and search for lower electronic states in our DFT code, 4 runs (144 atoms): 30 to 48 s each on one H200.", "HSE06 in our DFT code: both charges' relaxations, the points of both curves, and the searches for lower electronic states, 3 runs (72 to 288 atoms): 131 to 684 s each on one H200.", "HSE06 relaxation of the perfect supercell, and band edges in the primitive cell, in our DFT code, 3 runs (72 to 288 atoms): 16 to 21 s each on one H200.", "HSE06 electron–phonon couplings with the band edges in our DFT code, 2 runs (144 to 288 atoms): 50 to 198 s each on one H200.", "DD-r²SCAN in our DFT code: both charges' relaxations, the points of both curves, and the searches for lower electronic states (144 atoms): 350 s on one H200.", "DD-r²SCAN relaxation of the perfect supercell, and band edges in the primitive cell, in our DFT code (144 atoms): 24 s on one H200.", "HISS in our DFT code: both charges' relaxations, the points of both curves, and the searches for lower electronic states (144 atoms): 341 s on one H200.", "HISS relaxation of the perfect supercell, and band edges in the primitive cell, in our DFT code (144 atoms): 33 s on one H200.", "r²SCAN in our DFT code: both charges' relaxations, the points of both curves, and the searches for lower electronic states (144 atoms): 886 s on 32 vCPUs (AMD EPYC).", "r²SCAN relaxation of the perfect supercell, and band edges in the primitive cell, in our DFT code (144 atoms): 12 s on 32 vCPUs (AMD EPYC).", "two points in the RPA on HSE06's orbitals in our DFT code, in the small cell, 2 runs (72 atoms): 108 to 180 s each on one H200."]}